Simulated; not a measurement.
{"property": "binding of a point defect to a dislocation", "host": "AlSb", "host_structure": "zinc-blende", "dislocation": "30° Shockley partial", "burgers_vector": "1/6⟨112⟩, 2.52 Å long", "line": "⟨110⟩", "glide_plane": "{111}", "core": "Sb core", "form": "glide set, with its core atoms paired along the line", "defect": "C in place of Al", "series": ["Substitutes for Al, and its vacancy, at the 30° Shockley partial (Sb core) in AlSb, by defect", "C in place of Al at the dislocations of AlSb, by dislocation"], "definition": "The defect's energy in the perfect crystal less that at its best place found at the core, each over the same cell without it, so that a positive value means attraction. The defect is defined by the atoms added and removed, and may take any shape. The main value has the Fermi level at the middle of each method's own gap, and on each side the charge that HSE06 makes stable there, among those found. The cores' own bands keep their filling. The guest has left its site and is bonded to Al, as when it changes places with a neighbour, both at the core and in the perfect crystal. No start had the guest and that neighbour far apart, which may be lower still.", "cell": "A periodic cell of 576 atoms, 17.5 Å long along the line, has two straight dislocations of opposite sign, joined by a ribbon of intrinsic stacking fault. Each lies 21 Å from the nearest other, and the cell was strained to cancel its mean stress, except along the line. The two cores are chemically unlike, and can carry opposite charges, which shifts each one's electrostatic potential. One dislocation takes the defect.", "method": "Plane-wave PAW DFT in our DFT code, at 0 K, with no vibrations or spin–orbit coupling. Every run has a cutoff of 330 eV (the middle of its fade, and below the program's default for many elements), with our DFT code's larger frozen core for Sb, and Gaussian smearing of 0.01 eV. r²SCAN relaxed the structures, at its own lattice. The values in HSE06 and a dielectric-dependent r²SCAN hybrid (9.7% exact exchange, which is 1/ε∞ in r²SCAN) are single points on those. Each supercell's energy follows our DFT code's search for lower electronic states, magnetic ones included. The reference is a perfect supercell of 576 atoms with the same length along the line. Forces are under 0.02 eV/Å, at the k-point (¼, ¼, ¼). Charged cells have Kumagai and Oba's correction, with r²SCAN's static permittivity (a mean of 11.6), and the two cells are aligned by the potential at the atoms farthest from the cores. A charge counts only where our own test finds its carriers bound to the defect, and not spread through the cell or along a core. A carrier that only a hybrid's own relaxation would trap is missed.", "search": "At the core the learned potential PET-MAD made 68 relaxations, from unlike sites and from random leaps. At each charge of the main search another learned potential relaxed 48 starts. DFT relaxed 55 structures: the lowest of those and some sites picked for their strain or bonding, and at other charges its own lowest and some with a bond opened, and some in which the guest had changed places with a neighbour, on selected bonds only. The perfect crystal was searched likewise, with 22 in DFT, some from such a change of places.", "known_errors": "This kind of calculation missed its small check against measurements. In Si, r²SCAN binds neutral O 44% and neutral B 90% more strongly than measured, and neutral Au 53% more weakly, though measurements average over sites. A weaker check of sites, mostly against images of nitride alloys, passed with 9 of 10: in eight cases in GaN, AlN and diamond (four from one experiment) r²SCAN puts the solute on the observed side of the core, as its size alone would, and in GaN it picks the dislocation that gathers more Al, but not the one that gathers more Mg. Binding energies in other hosts, and the charge levels, are unchecked. In 15 repeats, a cell with 1.8 times the atoms changed r²SCAN's binding by 0.025 eV (3%) on average, and by up to 0.08 eV (20%) for a charged dopant in GaAs. In 5, a longer line changed it by 0.016 eV (1%) on average. In 29 random cases, two searches from different seeds, one twice as wide and neither with exchanges of atoms, gave main values within 0.05 eV in 25. For a vacancy and an interstitial in SiC they differed by 0.6 and 0.7 eV (19 and 66%). In 6 cases the energy at some charge differed by over 0.1 eV, so the other charges and the levels are less sure. On 67 bindings in 14 semiconductors, r²SCAN in VASP differed by 0.024 eV (2%) on average, and at most by 0.18 eV (43%), for Cu in InP. That leaves out five in which VASP ended in another spin state, and those in which it gave no value. In 58 tests of r²SCAN, PBEsol and RPBE on small cells, these settings gave forces within 0.5% of those at 600 eV with the default cores.", "doubts": ["A charged defect's binding here includes the electrostatic potential of a charged line, which depends on the distance to the other core, and in a real crystal on its screening."], "charge": {"at_the_core": -1, "in_the_perfect_crystal": 0}, "binding_energy_eV": {"r²SCAN": 1.1, "HSE06": 1.11, "dielectric-dependent r²SCAN hybrid": 1.11}, "agreement": "All find attraction. They span 0.01 eV, or 1% of their mean size.", "by_charge": {"+1": {"r²SCAN at the core": "3 Al + 1 Sb at 2.05–2.21 Å, 0.0 μB", "r²SCAN in the perfect crystal": "3 Al + 1 Sb at 2.09–2.26 Å, 0.0 μB", "binding_eV": {"r²SCAN": 0.62, "HSE06": 0.66}}, "0": {"r²SCAN at the core": "3 Al + 1 Sb at 2.00–2.33 Å, 1.0 μB", "r²SCAN in the perfect crystal": "3 Al + 1 Sb at 2.04–2.38 Å, 1.0 μB", "binding_eV": {"r²SCAN": 0.66, "HSE06": 0.67}}, "−1": {"r²SCAN at the core": "3 Al + 1 Sb at 1.99–2.27 Å, 0.0 μB", "r²SCAN in the perfect crystal": "3 Al + 1 Sb at 2.00–2.41 Å, 0.0 μB", "binding_eV": {"r²SCAN": 1.05, "HSE06": 1.12}}, "−2": {"r²SCAN at the core": "3 Al + 1 Sb at 1.98–2.26 Å, 1.0 μB, but not stable while the clean core is neutral, so the core itself may hold these carriers", "r²SCAN in the perfect crystal": "3 Al + 1 Sb at 1.97–2.35 Å, 1.0 μB"}, "−3": {"r²SCAN at the core": "3 Al + 1 Sb at 1.96–2.26 Å, 0.0 μB, but not stable while the clean core is neutral, so the core itself may hold these carriers", "r²SCAN in the perfect crystal": "3 Al + 1 Sb at 1.95–2.38 Å, 0.0 μB, and metastable, as freeing carriers to a band gains 0.13 eV"}}, "charge_levels": {"about": "Transitions between the charges that count, in eV above the perfect crystal's valence edge, so with no shallow, hydrogen-like ones. HSE06 has only the charges that r²SCAN makes stable, or nearly so, in or near its gap, at the core or in the crystal. The core's are given only within the window in which the clean core stays neutral, as judged by the clean array's bands and by opening a bond to trap two carriers.", "r²SCAN": {"crystal's_gap": 1.52, "in_the_perfect_crystal": {"+1/0": 0.31, "0/−1": 0.71, "−1/−2": 1.45}, "window": [0.14, 0.78], "at_the_core": {"+1/0": 0.28, "0/−1": 0.32}, "binding_eV_with_the_Fermi_level_at_the_window's_ends": [0.62, 1.05]}, "HSE06": {"crystal's_gap": 1.79, "in_the_perfect_crystal": {"+1/0": 0.56, "0/−1": 0.91, "−1/−2": 1.68}, "window": [0.14, 1.01], "at_the_core": {"+1/−1": 0.51}, "binding_eV_with_the_Fermi_level_at_the_window's_ends": [0.66, 1.12]}}, "by_place": {"about": "r²SCAN's binding at each unlike place that it relaxed, with the charge +1 there and in the perfect crystal. In the crystal the guest has changed places with a neighbour, so a place where it has kept its site is omitted, unless that is the best. Where the guest has left its site, x and y are its own, and the volume is that site's.", "columns": ["x from the core's middle (Å)", "y", "the clean site's volume (% over the crystal's)", "nearest atoms", "binding (eV)"], "rows": [[1.1, -4.6, -2.6, "3 Al + 1 Sb at 2.05–2.21 Å", 0.62], [1.2, -4.6, 0.1, "3 Al + 1 Sb at 2.04–2.24 Å", 0.51]]}, "structures_in_r²SCAN": {"about": "Of the main states. Atoms are given in Å from the guest, with z along the line, and at the core y normal to {111}. The crystal's nearest neighbours are 2.68 Å apart. A Löwdin charge depends on its basis, and suits only a comparison of the two places.", "clean_core": {"period_ang": 8.74, "in_8.74_ang_of_line": {"rings_of_3_4_5_or_7_atoms": {"5": 3}, "atoms_without_their_four_usual_neighbours": {"Sb bonded to 3 Al and 1 Sb": 2}}, "shortest_and_longest_bonds_ang": {"Al–Sb": [2.63, 2.77], "Sb–Sb": [2.93, 2.93]}, "least_and_greatest_bond_angle_deg": [92, 124]}, "at_the_core": {"ang_from_the_core's_middle": 3.9, "side": "the extra half-plane's (compressed)", "clean_site's_Voronoi_volume_percent_over_the_crystal's": 7.0, "clean_site's_neighbours": {"Sb": 4}, "electron's_potential_energy_at_the_clean_site_over_the_far_atoms'_eV": -0.37, "nearest_atoms": "3 Al + 1 Sb at 1.99–2.27 Å", "ang_off_its_site": 3.09, "host_atoms_that_moved_over_0.3_bonds": 1, "Lowdin_charge_e": -1.0, "moment_added_to_the_cell_muB": 0.0, "charge_correction_eV": 0.06, "shape": "The guest has left its site and is bonded to Al, as when it changes places with a neighbour. The clean site is the one that it has left.", "atoms": ["C 0.00 0.00 0.00", "Al -0.01 -1.99 -0.03", "Al -1.06 0.82 1.50", "Al 1.82 0.84 -0.25", "Sb -1.04 1.06 -1.72", "Sb 3.44 0.22 1.83", "Sb -3.74 0.00 -1.28", "Sb -3.64 0.00 1.60", "Sb 1.15 -3.30 2.03", "Sb 1.11 -3.21 -2.22", "Sb -0.31 0.20 4.06", "Sb -1.74 3.55 1.19", "Sb 1.89 3.61 -0.72", "Sb -2.35 -3.44 0.08", "Sb 3.37 0.25 -2.45", "Sb -0.33 0.26 -4.57", "Al 2.20 1.13 4.01"]}, "in_the_perfect_crystal": {"nearest_atoms": "3 Al + 1 Sb at 2.04–2.38 Å", "ang_off_its_site": 2.95, "host_atoms_that_moved_over_0.3_bonds": 1, "Lowdin_charge_e": -0.93, "moment_added_to_the_cell_muB": 1.0, "guest's_Hirshfeld_moment_muB": 0.2, "relaxation_volume_from_the_cell's_pressure_ang3": -33.1, "shape": "The guest has left its site and is bonded to Al, as when it changes places with a neighbour.", "atoms": ["C 0.00 0.00 0.00", "Al 1.97 0.54 0.00", "Al -0.98 0.54 -1.71", "Al -0.98 0.54 1.71", "Sb 0.00 -2.38 0.00", "Sb -1.22 3.22 -2.13", "Sb -1.22 3.22 2.13", "Sb 2.46 3.22 0.00", "Sb -3.61 -0.24 -2.11", "Sb 3.63 -0.24 -2.08", "Sb 3.63 -0.24 2.08", "Sb -3.61 -0.24 2.11", "Sb -0.02 -0.23 -4.20", "Sb -0.02 -0.23 4.20", "Sb 1.29 -3.83 -2.24", "Sb 1.29 -3.83 2.25", "Sb -2.59 -3.83 0.00"]}}, "run_times": ["r²SCAN relaxation of the host alone in the dipole's cell, with a search for lower electronic states, in our DFT code (576 atoms): 37 s on one H100.", "a search of a defect's sites and shapes, with the learned potential PET-MAD, 2 runs (576 atoms): 169 to 230 s each on 16 vCPUs (AMD EPYC, Intel Xeon).", "r²SCAN relaxation of the defect in the dipole's cell, with a search for lower electronic states, in our DFT code, 55 runs (576 atoms): 36 to 105 s each on one H100.", "relaxations with a learned potential, and not DFT, 10 runs (576 atoms): 2 to 11 s each on one shared H100.", "r²SCAN relaxation of the host after the guest has left, in the dipole's cell, with a search for lower electronic states, in our DFT code, 5 runs (576 atoms): 36 to 53 s each on one H100.", "HSE06 single point of the defect in the dipole's cell, with a search for lower electronic states, in our DFT code, 5 runs (576 atoms): 66 to 73 s each on one H100.", "HSE06 single point of the host alone in the dipole's cell, with a search for lower electronic states, in our DFT code (576 atoms): 66 s on one H100.", "r²SCAN relaxation of carriers that the clean core traps, in the dipole's cell, with a search for lower electronic states, in our DFT code, 2 runs (576 atoms): 40 to 42 s each on one H100.", "HSE06 single point of carriers that the clean core traps, in the dipole's cell, with a search for lower electronic states, in our DFT code (576 atoms): 70 s on one H100.", "dielectric-dependent r²SCAN hybrid single point of the defect in the dipole's cell, with a search for lower electronic states, in our DFT code (576 atoms): 99 s on one H100.", "dielectric-dependent r²SCAN hybrid single point of the host alone in the dipole's cell, with a search for lower electronic states, in our DFT code (576 atoms): 89 s on one H100.", "r²SCAN relaxation of the host alone in the perfect supercell, with a search for lower electronic states, in our DFT code (576 atoms): 31 s on one H100.", "r²SCAN relaxation of the defect in the perfect supercell, with a search for lower electronic states, in our DFT code, 22 runs (576 atoms): 34 to 159 s each on one H100.", "HSE06 single point of the defect in the perfect supercell, with a search for lower electronic states, in our DFT code, 5 runs (576 atoms): 66 to 85 s each on one H100.", "HSE06 single point of the host alone in the perfect supercell, with a search for lower electronic states, in our DFT code (576 atoms): 67 s on one H100.", "dielectric-dependent r²SCAN hybrid single point of the defect in the perfect supercell, with a search for lower electronic states, in our DFT code (576 atoms): 100 s on one H100.", "dielectric-dependent r²SCAN hybrid single point of the host alone in the perfect supercell, with a search for lower electronic states, in our DFT code (576 atoms): 93 s on one H100."]}